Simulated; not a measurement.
{"formula": "ZrNbTe3", "space_group": "C2/m", "property": "electric field gradients and quadrupole couplings", "method": {"name": "r²SCAN+rVV10", "program": "our DFT code", "known_error": "In our tests on 74 crystals, 83 quadrupole couplings of various elements lay typically 10% from the measured ones, and within 25% four times in five, though small ones can be far off."}, "notes": ["The gradients are for atoms at rest. Vzz is the tensor's principal value of largest size. A coupling is the size of eQVzz/h, for the isotope's tabulated quadrupole moment Q (Stone, IAEA, INDC(NDS)-0833, 2021). A site's number counts its element's sites in the structure's order.", "Spin–orbit coupling is left out, which can move the gradients at and beside Te. In our tests it moved some heavy elements' by next to nothing, and Bi's in Bi₂Se₃ by over half."], "caution": "Some of these results are doubtful; see the notes after them.", "values": {"sites": {"Zr": {"Vzz_1e21_V_per_m2": 5.63, "asymmetry": 0.69, "isotope": "91Zr", "quadrupole_coupling_size_MHz": 24.0, "highest_NQR_line_MHz": 6.67}, "Nb": {"Vzz_1e21_V_per_m2": -5.64, "asymmetry": 0.67, "Vzz_axis": "towards a neighbouring Te", "isotope": "93Nb", "quadrupole_coupling_size_MHz": 43.6, "highest_NQR_line_MHz": 7.0}, "Te1": {"Vzz_1e21_V_per_m2": 5.87, "asymmetry": 0.61}, "Te2": {"Vzz_1e21_V_per_m2": 9.49, "asymmetry": 0.34}, "Te3": {"Vzz_1e21_V_per_m2": -3.05, "asymmetry": 0.05}}}, "structure": {"cell": {"a": 14.675, "b": 3.769, "c": 10.689, "beta": 122.8}, "sites": [["Zr", "4i", 0.079, 0, 0.42], ["Nb", "4i", 0.2587, 0, 0.903], ["Te", "4i", 0.0817, 0, 0.9314], ["Te", "4i", 0.3199, 0, 0.6789], ["Te", "4i", 0.392, 0, 0.3368]], "relaxed_in": "r²SCAN+rVV10", "starting_structure": "a calculated one from the Alexandria database"}, "ground_state": {"method": "r²SCAN+rVV10", "program": "our DFT code", "energy_above_hull_meV_per_atom": 50, "magnetic_order": "none"}, "repeats": [{"of": "a calculation of field gradients", "report": ["Electric field gradients at Nb, by VASP in r²SCAN+rVV10, for the crystal at rest. Vzz is the tensor's principal value of largest size, in 10²¹ V/m², and η its asymmetry. C_Q is the size of eQVzz/h, for ⁹³Nb, which has spin 9/2 and Q = −320 mb. Every atom is held where it was in our DFT code's calculation of the field gradients.", "Nb: Vzz = −5.41 towards a neighbouring Te and η = 0.63, so ⁹³Nb has C_Q = 41.9 MHz and its highest NQR line at 6.75 MHz.", "Vzz at other sites: Zr +5.39, Te1 +5.88, Te2 +8.54, Te3 −3.31.", "Spin–orbit coupling is left out, which can move the gradients at and beside Te.", "In our tests in r²SCAN, gradients of over 10²¹ V/m² differed between the two codes by 2.5% in the median, and by 14% or more at one site in ten.", "The number of sites follows from the structure, which the repeat holds, so it isn't checked."]}], "notes_on_the_results": {"notes": ["By Löwdin's projections, Nb's d orbitals hold 4.43 electrons, and dxy + dx²−y² − (dxz + dyz)/2 − dz² is −0.14, with z along the axis of Vzz. These counts move charge from anions to cations, so they compare only between sites with like neighbours, and to about 0.03 electron. A positive imbalance makes Vzz more positive, but uneven p orbitals, which aren't counted, often outweigh it.", "At Zr, Te1, Te2 and Te3, a coarser mesh of k-points may change the gradient by up to a quarter, or by 0.04 × 10²¹ V/m² where it is small."]}, "run_times": {"this_property": ["Our DFT code, r²SCAN+rVV10 single point with electric field gradients, 2 runs (10 atoms): 23 s (756 k-points) and 45 s (1,701 k-points) on 16 vCPUs (AMD EPYC).", "Our DFT code, r²SCAN+rVV10 single point (10 atoms, 400 k-points): 25 s on 16 vCPUs (AMD EPYC).", "Together these used 25 vCPU-minutes."]}}